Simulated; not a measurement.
{"formula": "NaBrF2", "space_group": "P6_3/mmc", "property": "orbital make-up of the electronic states", "method": {"name": "r²SCAN, with Löwdin's projections of the states", "program": "our DFT code", "known_error": "In our tests on 61 crystals, our DFT code and VASP agreed within 0.05 eV on a centre and 1 point on a share nine times in ten, but another choice of orbitals often changes a share by 10 to 60% of itself, and typically moves a centre by 0.1 eV, or by 0.3 for an early metal's d and 0.7 for a metal's p."}, "notes": ["Our DFT code projects the states on free atoms' orbitals, made orthogonal by Löwdin's method, and our own script averages over energy, so counts and shares are approximate.", "A shell's centre is the mean energy of the middle 80% of its filled states, over all its element's atoms, and its marks are the means around their 10% and 90% points. Its count includes its share of the bonds, so a formally empty shell has one too.", "What a shell has below the lowest energy that is counted, as in the 2s bands of N, O and F, is left out, so its count can be short.", "Energies are from the valence-band top, and states are counted down to −12 eV. A shell may have gaps between its marks, so its centre is a mean and needn't be a level. Weight in a distant band can pull a mark far out, and the centre too.", "The shares of the highest filled and the lowest empty state are means over any states that are degenerate with them. Those within 0.3 eV can differ, since a flatter band nearby can outweigh that state.", "The rest of the states lies in shells that aren't named, such as most elements' outer s, or in no orbital, as between the atoms. Most metals' empty p shells aren't projected on, so their neighbours' counts and shares take in part of that weight.", "These states are calculated without spin–orbit coupling, which would split Br 4p.", "The remaining notes are on the crystal's structure and ground state.", "The gap of a halide in r²SCAN is typically 25 to 35% too narrow, by our tests."], "structure": {"cell": {"a": 3.767, "c": 11.783}, "sites": [["Na", "2a", 0, 0, 0], ["Br", "2c", "1/3", "2/3", 0.25], ["F", "4f", "1/3", "2/3", 0.0809]], "relaxed_in": "r²SCAN", "starting_structure": "a calculated one from the Alexandria database"}, "values": {"filled_shells": {"Br 4p": {"electrons_per_atom": 4.5, "centre_eV": -1.88, "lower_mark_eV": -5.9, "upper_mark_eV": -0.3}, "F 2p": {"electrons_per_atom": 5.5, "centre_eV": -4.14, "lower_mark_eV": -6.0, "upper_mark_eV": -2.8}}, "shares_within_0.3_eV_of_the_valence_band_top_percent": {"Br 4p": 88, "F 2p": 12}, "shares_within_0.3_eV_of_the_conduction_band_bottom_percent": {"Br 4p": 52, "F 2p": 21, "the rest": 26}, "shares_of_the_highest_filled_state_percent": {"Br 4p": 88, "F 2p": 12}, "shares_of_the_lowest_empty_state_percent": {"Br 4p": 50, "F 2p": 19, "the rest": 31}}, "ground_state": {"method": "r²SCAN", "program": "our DFT code", "energy_above_hull_meV_per_atom": 39, "magnetic_order": "none"}, "run_times": {"this_property": ["Our DFT code, r²SCAN single point with density of states (8 atoms, 192 k-points, 1,445-point k-mesh for the density of states): 8 s on 16 vCPUs (Intel Xeon)."]}}